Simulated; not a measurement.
{"formula": "Zr2Sb", "space_group": "I4/mmm", "property": "phonon-limited electrical resistivity", "method": {"name": "Harmonic phonons and their coupling to the electrons by linear response in PBEsol, with spin–orbit coupling, and then the Boltzmann equation, whose result our own script scales to the converged plasma energy", "program": "dft", "known_error": "In our tests on 16 heavy metals it gave 0.6 to 1.3 times the measured resistivities, and typically 0.85 times."}, "notes": ["The mesh of phonons stands for a supercell 12 Å wide. The electrons' smearing of 0.4 eV, with which the phonons were calculated, can hide a weak charge-density wave. For the sums over the Fermi surface, the phonons and their coupling were interpolated onto a much denser mesh.", "The resistivity that is given without an axis is the inverse of the conductivity's mean over directions, the mean free path is a mean too, and the plasma energy a root mean square.", "In our tests on 19 superconductors, which were without spin–orbit coupling, λ in PBEsol missed the value inferred from experiment by a factor of 1.4 on average.", "It's in PBEsol since the DFT code's linear response in r²SCAN doesn't take spin–orbit coupling."], "caution": "Some of these results are doubtful; see the notes after them.", "values": {"resistivity_300K_microohm_cm": 49, "resistivity_by_axis_300K_microohm_cm": {"a": 40, "c": 85}, "resistivity_rise_300K_percent_per_K": 0.36, "resistivity_77K_microohm_cm": 8.1, "resistivity_of_8nm_wire_along_best_of_three_axes_300K_microohm_cm": 57, "current_weighted_mean_free_path_300K_nm": 3.8, "drude_lifetime_300K_fs": 7.8, "electronic_thermal_conductivity_by_wiedemann_franz_300K_W_per_m_K": 15, "plasma_energy_eV": 3.6, "plasma_energy_by_axis_eV": {"a": 4.0, "c": 2.6}, "root_mean_square_fermi_speed_1e6_m_per_s": 0.35, "states_of_both_spins_at_fermi_level_per_eV_per_atom": 0.87, "electron_phonon_coupling_lambda": 0.55, "transport_electron_phonon_coupling": 0.59, "phonon_energy_below_which_half_of_the_transport_coupling_lies_meV": 16, "phonon_energy_below_which_half_of_the_resistivity_at_77K_lies_meV": 12}, "structure": {"cell": {"a": 4.134, "c": 15.928}, "sites": [["Zr", "4c", 0, 0.5, 0], ["Zr", "4e", 0, 0, 0.1769], ["Sb", "4e", 0, 0, 0.3614]], "relaxed_in": "r²SCAN", "starting_structure": "a calculated one from the Materials Project"}, "ground_state": {"method": "r²SCAN", "program": "dft", "energy_above_hull_meV_per_atom": 0, "magnetic_order": "none"}, "notes_on_the_results": {"notes": ["The values aren't for the structure given, but for the one to which it relaxes again in PBEsol without spin–orbit coupling, where its volume is 3.4% smaller.", "The density of states is averaged over much less than 0.1 eV, and a mean over that range differs from it.", "In μΩ cm, the resistivity is 1207 times the transport coupling, λ_tr, over the square of the plasma energy in eV, times 0.96 for how fully 300 K excites the phonons, and times 0.92 for the rest: the current favours the states that scatter least, and the bands change within kT of the Fermi level. The rise with temperature and the value at 77 K are by Ziman's formula, which at 77 K lay 10 to 80% above the full Boltzmann equation in our tests.", "The wire is a square one along a, the best of three directions at right angles, whose walls scatter every electron diffusely. Wires in other directions may differ: in our two tests on cubic metals, they gave up to 7% more in NiAl, and about twice as much in ReO₃.", "The mean free path isn't scaled to the converged plasma energy, and its convergence with the mesh for the Fermi surface wasn't checked. With an eighth of the points on the mesh for the Fermi surface, the resistivity comes out within 1%, and the wire's differs by 4%. The full mesh's density of states is within 3% of the converged one. The phonons' own mesh wasn't refined. The phonons were calculated directly at none of the wavevectors that would double the primitive cell, so an instability there could be missed."]}, "run_times": {"this_property": ["PBEsol single point, 2 runs (6 atoms): 6 s (64 k-points) and 12 s (800 k-points) on 4 vCPUs (AMD EPYC).", "PBEsol relaxation (6 atoms, 400 k-points, 6 steps): 21 s on 4 vCPUs (AMD EPYC).", "PBEsol+SOC DFPT electron–phonon coupling with its ground state, Boltzmann resistivity and Eliashberg equations (6 atoms, 243 k-points, 9-point q-mesh, 9,000-point fine k- and q-mesh): 61 min on 60 vCPUs (Intel Xeon).", "Together these used 61 vCPU-hours."]}}